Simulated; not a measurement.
{"formula": "SrCaGe", "space_group": "P-62m", "property": "orbital make-up of the electronic states", "method": {"name": "r²SCAN, with Löwdin's projections of the states", "program": "our DFT code", "known_error": "In our tests on 61 crystals, our DFT code and VASP agreed within 0.05 eV on a centre and 1 point on a share nine times in ten, but another choice of orbitals often changes a share by 10 to 60% of itself, and typically moves a centre by 0.1 eV, or by 0.3 for an early metal's d and 0.7 for a metal's p."}, "notes": ["Our DFT code projects the states on free atoms' orbitals, made orthogonal by Löwdin's method, and our own script averages over energy, so counts and shares are approximate.", "A shell's centre is the mean energy of the middle 80% of its filled states, over all its element's atoms, and its marks are the means around their 10% and 90% points. Its count includes its share of the bonds, so a formally empty shell has one too.", "Energies are from the valence-band top, and states are counted down to −17 eV. A shell may have gaps between its marks, so its centre is a mean and needn't be a level. Weight in a distant band can pull a mark far out, and the centre too.", "The shares of the highest filled and the lowest empty state are means over any states that are degenerate with them. Those within 0.3 eV can differ, since a flatter band nearby can outweigh that state.", "The rest of the states lies in shells that aren't named, such as most elements' outer s, or in no orbital, as between the atoms. Most metals' empty p shells aren't projected on, so their neighbours' counts and shares take in part of that weight.", "The empty d shells of Sr and Ca are projected on for the shares, and not for the counts.", "The d shells of Sr and Ca are wide enough to take in part of the neighbours' states, so their weight in the filled states can be too high."], "caution": "The crystal's structure or ground state is in some doubt; see the notes after the results.", "values": {"filled_shells": {"Ge 4s": {"electrons_per_atom": 1.7, "centre_eV": -7.63, "lower_mark_eV": -8.1, "upper_mark_eV": -6.5}, "Ge 4p": {"electrons_per_atom": 4.4, "centre_eV": -1.37, "lower_mark_eV": -2.6, "upper_mark_eV": -0.6}}, "shares_within_0.3_eV_of_the_valence_band_top_percent": {"Ge 4p": 72, "Sr 4d": 14, "Ca 3d": 9, "the rest": 5}, "shares_within_0.3_eV_of_the_conduction_band_bottom_percent": {"Ca 3d": 41, "Sr 4d": 33, "Ge 4p": 7, "Ge 4s": 2, "the rest": 17}, "shares_of_the_highest_filled_state_percent": {"Ge 4p": 87, "Ca 3d": 4, "Sr 4d": 4, "the rest": 5}, "shares_of_the_lowest_empty_state_percent": {"Ca 3d": 40, "Sr 4d": 32, "Ge 4s": 5, "the rest": 23}}, "structure": {"cell": {"a": 8.093, "c": 4.858}, "sites": [["Sr", "3f", 0.4183, 0, 0], ["Ca", "3g", 0.7427, 0, 0.5], ["Ge", "1a", 0, 0, 0], ["Ge", "2d", "1/3", "2/3", 0.5]], "relaxed_in": "r²SCAN", "starting_structure": "a calculated one from the Open Quantum Materials Database"}, "ground_state": {"method": "r²SCAN", "program": "our DFT code", "energy_above_hull_meV_per_atom": 42, "magnetic_order": "none"}, "notes_on_the_results": {"notes": ["The remaining notes are on the crystal's structure and ground state.", "The crystal lies 42 meV per atom above another structure of this formula, a measured one (COD 1528698) in space group Pnma.", "In r²SCAN, a gap as narrow as this crystal's is often half the real one, or less."]}, "run_times": {"this_property": ["Our DFT code, r²SCAN single point with density of states, 2 runs (9 atoms, 175 k-points, 768-point k-mesh for the density of states): 18 to 20 s each on 16 vCPUs (AMD EPYC).", "Of these, the runs added for the analysis of the shells (methods run: r²SCAN) used 4.8 vCPU-minutes.", "Of these, the runs added for the analysis of the band edges (methods run: r²SCAN) used 5.3 vCPU-minutes.", "A calculation may also rest on runs that weren't added for it."]}}